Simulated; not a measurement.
{"formula": "BaCuAg", "space_group": "P-6m2", "property": "optical response and colour of a metal", "method": {"name": "r²SCAN", "program": "dft", "known_error": "In our tests on 21 metals, its reflectance near 633 nm missed the measured one by 4 percentage points in the median, but by 19 to 28 in copper, TiN and AuAl₂, and in an earlier test by 38 in VN."}, "notes": ["The spectrum is that of independent particles, without local fields or spin–orbit coupling. The free electrons' damping isn't calculated, but taken as 0.1 eV. The transitions between bands are smeared by 0.1 eV, and their lifetimes, which would smooth peaks and dips, are left out.", "A reflectance is a flat surface's at normal incidence, and the colour is that of its mirror reflection in daylight. They and ε are means over polarisations. The film is free-standing and has that mean ε, and the sunlight is AM1.5G. The sphere is far smaller than the wavelength, and a value for a range is a mean over photon energy. The dip is the lowest clear local minimum from 390 to 750 nm, and its place is only rough.", "r²SCAN puts the filled d bands of Cu and Ag too high, so any transitions from them begin too low, in a true metal by some tenths of an eV.", "The lowest plasmon is taken as the first energy at which ε₁ rises through zero with an ε₂ under 2, or under 5 if that zero is sharp. The strongest peak of energy loss can lie far higher."], "structure": {"cell": {"a": 4.602, "c": 4.463}, "sites": [["Ba", "1a", 0, 0, 0], ["Cu", "1d", "1/3", "2/3", 0.5], ["Ag", "1f", "2/3", "1/3", 0.5]], "relaxed_in": "r²SCAN", "starting_structure": "a calculated one from the Alexandria database"}, "values": {"unscreened_plasma_energy_of_free_electrons_eV": 4.1, "least_unscreened_plasma_energy_over_polarisations_eV": 3.37, "polarisation_of_plasmon_and_onset": "across c", "lowest_plasmon_eV": 5.88, "interband_onset_eV": null, "reflectance_percent": {"450 nm": 46, "550 nm": 54, "633 nm": 57, "650 nm": 58}, "permittivity_at_633_nm": {"ε1": -6.9, "ε2": 13}, "dip_in_reflectance": {"wavelength_nm": 480, "reflectance_percent": 45}, "interband_ε2": {"0.5 eV": 24, "0.75 eV": 27, "1 eV": 18, "1.25 eV": 17, "1.5 eV": 22, "2 eV": 12, "3 eV": 6.9, "5 eV": 3.9}, "plasmonic_quality_−ε1/ε2_at_633_nm": 0.54, "colour_CIELAB": {"L*": 78, "a*": 2, "b*": 8, "C*": 8}, "sunlight_absorbed_by_an_opaque_piece_percent": 44, "daylight_through_a_10_nm_film_percent": 41, "width_of_hyperbolic_range_eV": 0.0, "absorption_of_a_small_sphere_in_water_um2_per_um3": {"400 to 700 nm": 27, "700 to 1350 nm": 7.7}, "mean_interband_ε2_from_800_to_2500_nm": 22}, "ground_state": {"method": "r²SCAN", "program": "dft", "energy_above_hull_meV_per_atom": 54, "magnetic_order": "none"}, "notes_on_the_results": {"notes": ["The free electrons' plasma energy is 4.10 eV (4.4 across c and 3.4 along c). The plasmon is given for light polarised across c, where the crystal conducts best. That polarisation's ε₁ first rises through zero at 1.21 eV, but with an ε₂ of 19 that is too damped to count as a plasmon. The lowest zero that is sharp, or has little loss, is the plasmon at 5.88 eV. By axis, the lowest plasmons are: 5.88 eV (a zero at 1.21 eV is too damped) across c and 7.97 eV (a zero at 1.21 eV is too damped) along c.", "Up to 8 eV, the mean ε₂ of the transitions between bands has local peaks of 28 at 0.7 eV, 23 at 1.5 eV, 3.9 at 5.0 eV and 2.8 at 6.6 eV. For light polarised across c, the ε₂ of the transitions between bands is already over 1 at 0.3 eV, the lowest energy that is looked at, so no onset is given. A clear window, in which it stays under 1 just above the plasmon, is looked for only where the plasmon lies under 5 eV.", "At 633 nm, by axis, ε is −10 + 15i across c and 0.23 + 9.0i along c. Depending on the polarisation, it reflects 66% across c and 40% along c, a contrast of 26 points.", "Between 0.5 and 5 eV, a small sphere of it in water absorbs with its most prominent peak at 4.48 eV, where its cross-section for each volume is 123 μm² per μm³ and ε is −2.3 + 2.5i for the polarisation that absorbs most. The sphere's plasmon needs ε₁ near −3.5 and a small ε₂.", "From 1.57 eV to 3.90 eV, ε₁ is negative for one polarisation and positive for another, and that is the widest of several such stretches. But to count as hyperbolic it has to be larger in size than ε₂ in both, and no such range is 0.05 eV wide. Within that stretch it comes nearest at 3.68 eV, where ε is −3.1 + 4.6i across c and 3.1 + 6.2i along c."]}, "run_times": {"this_property": ["r²SCAN single point with independent-particle optics (3 atoms, 10×10×10 k-mesh, 54 bands, k·p interpolation between the k-points): 30 s on 4 vCPUs (AMD EPYC)."]}}